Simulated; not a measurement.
{"formula": "Rb4NaCe3Te8", "space_group": "R-3m", "property": "magnetic moments under pressure", "method": {"name": "r²SCAN+rVV10, from cells of slightly less and more volume with the shape and atoms relaxed, at 0 K", "program": "dft", "known_error": "In our tests of r²SCAN on three strongly magnetic metals, the net moment's fall with pressure was within 12% of the measured one in two of them, but three times too small in YFe₂, and in 29 crystals whose d ln m/d ln V was 1 or more, another meta-GGA found no magnetic order in half, and typically differed by a factor of two in the rest."}, "notes": ["The values leave out spin–orbit coupling.", "The remaining notes are on the crystal's structure and ground state.", "r²SCAN leaves the 4f electron of trivalent Ce at the Fermi level, which can make an insulator a metal. A partly filled 4f shell has several states in r²SCAN, and a calculation can end in one that is up to 0.1 eV per atom above the lowest.", "r²SCAN+rVV10 can give a metal moments that are too large, or that the real one lacks, and can choose the wrong order."], "caution": "Some of these results are doubtful; see the notes after them.", "values": {"log_moment_slope_with_log_volume": 0.57, "hydrostatic_bulk_modulus_GPa": 26.4}, "structure": {"cell": {"a": 9.237, "c": 25.046}, "sites": [["Rb", "3a", 0, 0, 0], ["Rb", "9e", 0.5, 0, 0], ["Na", "3b", 0, 0, 0.5], ["Ce", "9d", 0.5, 0, 0.5], ["Te", "6c", 0, 0, 0.2351], ["Te", "18h", 0.1606, 0.8394, 0.0995]], "relaxed_in": "r²SCAN+rVV10", "starting_structure": "a calculated one from the Alexandria database"}, "ground_state": {"method": "r²SCAN+rVV10", "program": "dft", "energy_above_hull_meV_per_atom": 54, "magnetic_order": "antiferromagnetic"}, "notes_on_the_results": {"notes": ["With 2% less and more volume (steps of 0.02 in ln V), and the shape and atoms relaxed, in the same magnetic order, the pressure changes by +0.56 and −0.50 GPa, which is a bulk modulus of 26.4 GPa. Each 1% of volume changes a by 0.34% and c by 0.31%.", "The integral of the spin density's size, which is 0.10 μB per atom, changes by −1.11% when squeezed and by +1.17% when stretched, so d ln m/d ln V is 0.57.", "Its elastic constants didn't settle whether the structure is mechanically stable, and these results are for it with its symmetry kept.", "The remaining notes are on the crystal's structure and ground state.", "In its magnetic order, a distortion shifts atoms by up to 0.03 Å, which is averaged out in the structure that is given.", "The ground state's Fermi level lies less than 0.1 eV below a gap of about 0.3 eV, with 2 holes between them for every 32 atoms."]}, "run_times": {"this_property": ["r²SCAN+rVV10 relaxation in a fixed cell, 7 runs (32 atoms, 72 k-points, spin-polarised): from 4.8 min to 20 min (both of those: 1 step) on 16 vCPUs, summing to 94 min."]}}